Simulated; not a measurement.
{"formula": "RbAg2TeBr8", "space_group": "P-1", "property": "effective masses", "method": {"name": "r²SCAN+rVV10 without spin–orbit coupling or phonons, as the bare bands' conductivity masses, averaged over each edge's carriers at 300 K", "program": "The DFT code and BoltzTraP2 26.3.1"}, "notes": ["A carrier's mass is the harmonic mean over directions.", "The distance to the next band is the least at one k-point, among the states within 0.1 eV of the edge.", "The moments are held in their order, which a real crystal may have lost at 300 K. Another order, even of nearly the same energy, can halve or double a heavy mass.", "Values are capped at 50 mₑ. A heavier mass is only rough, and the interpolation's noise can make it far too light.", "The remaining notes are on the crystal's structure and ground state.", "r²SCAN+rVV10 can choose the wrong magnetic order, or give one to a crystal that really has none."], "caution": "Some of these results are doubtful; see the notes after them.", "structure": {"cell": {"a": 6.749, "b": 6.577, "c": 8.904, "alpha": 76.37, "beta": 80.72, "gamma": 81.47}, "sites": [["Rb", "1a", 0, 0, 0], ["Ag", "2i", 0.4705, 0.5326, 0.2134], ["Te", "1g", 0, 0.5, 0.5], ["Br", "2i", 0.0826, 0.5465, 0.7813], ["Br", "2i", 0.1858, 0.8406, 0.345], ["Br", "2i", 0.3633, 0.2621, 0.4786], ["Br", "2i", 0.4911, 0.2145, 0.0621]], "relaxed_in": "r²SCAN+rVV10", "starting_structure": "a calculated one from the Alexandria database"}, "values": {"electron_mass_mₑ": 3.4, "electron_masses_by_direction_mₑ": {"along b": 1.3, "at 11° from [10−1]": 9.1, "at 26° from a": "over 50"}, "electron_density_of_states_mass_mₑ": 4.1, "effective_density_of_conduction_states_at_300_K_per_cm3": 2.1e+20, "distance_to_the_next_conduction_band_of_its_spin_eV": 1.85, "hole_mass_mₑ": 3.8, "hole_masses_by_direction_mₑ": {"at 4° from b": 1.6, "at 23° from the normal to the bc plane": 7.9, "at 18° from [1−11]": 21}, "hole_density_of_states_mass_mₑ": 4.9, "effective_density_of_valence_states_at_300_K_per_cm3": 2.8e+20, "distance_to_the_next_valence_band_of_its_spin_eV": 0.01}, "ground_state": {"method": "r²SCAN+rVV10", "program": "dft", "energy_above_hull_meV_per_atom": 57, "magnetic_order": "antiferromagnetic"}, "notes_on_the_results": {"notes": ["Electrons: 1.29 mₑ along b, 9.14 at 11° from [10−1] and 150 at 26° from a, with a harmonic mean of 3.36. Their density-of-states mass, with all bands and valleys, is 4.13 mₑ. At the edge's own wavevector, the next band of its spin lies 2.05 eV higher. Among the states within 0.1 eV of the edge, that vertical distance falls to about 1.85 eV.", "The gap of these bands, 0.10 eV, is well under HSE06's, 0.33, so their edges may be other states than the real ones, or have other shapes.", "The magnetic cell is twice as large as the crystal's primitive cell. That folds the bands, so the next band can be the same one, brought from another wavevector.", "The remaining notes are on the crystal's structure and ground state.", "The crystal's relaxation moved far from the starting structure.", "In r²SCAN+rVV10, a gap as narrow as this crystal's is often half the real one, or less."], "on_the_method": {"known_error": "We have no test on magnets or on bands as narrow as its electrons' and holes', whose masses depend strongly on the functional, and whose real carriers often hop as small polarons."}}, "run_times": {"this_property": ["r²SCAN+rVV10 single point with band energies, 7 runs (24 atoms, 128 k-points, spin-polarised): from 88 s (bands at 1 k-point) to 5.7 min (bands at 271 k-points) on 16 vCPUs (Intel Xeon), summing to 23 min.", "BoltzTraP2, band interpolation and Boltzmann transport (24 atoms, 10 bands, 584 irreducible k-points): 21 s on 4 vCPUs (AMD EPYC).", "Together these used 6.0 vCPU-hours."]}}